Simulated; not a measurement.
{"formula": "CdZnSe2", "space_group": "P-4m2", "property": "point defect", "of": {"defect": "Cd on Zn's site"}, "method": {"name": "r²SCAN+rVV10 supercell at one k-point, searched from several starting structures in PBEsol, corrected for its size, and set against HSE06's band edges", "program": "VASP 6.6.1, with our DFT code for the band edges and the permittivity, and pydefect 0.10.1 for the correction", "known_error": "This sort of defect wasn't checked systematically, but donors' levels deeper than 0.1 eV were 0.4 eV from measured ones on average, and anion vacancies' 0.6 eV; formation energies were 0.5 eV off for Schottky and Frenkel pairs, nearly all in halides, and a like calculation of neutral oxygen vacancies was 0.8 eV off."}, "notes": ["Charges from +2 to −2 were calculated, in a supercell of 48 atoms whose images lie 11.0 Å apart. There, at one mean-value k-point, away from Γ, VASP relaxed 13 defect structures with PBEsol, and then, with r²SCAN+rVV10, the best at each charge that the defect held. A relaxation stops, often at its first step in the second functional, once it is predicted to gain under 4 meV more in the first or 8 meV in the second, and that gain is counted. One that runs out of steps may have up to 50 meV left. The size correction (after Kumagai and Oba) uses a static permittivity of 9.6 to 9.8 by axis.", "An electron that might trap itself beside it wasn't sought. Only the nearest neighbours are listed, so longer bonds may be left out.", "The remaining notes are on the crystal's structure and ground state.", "The gap in r²SCAN+rVV10 is typically 20 to 30% too narrow, by our tests."], "caution": "Some of these results are doubtful; see the notes after them.", "values": {"host_band_gap_eV": 1.84, "stable_charges": [0], "transition_levels": [], "formation_energy_with_fermi_level_at_valence_band_top_eV": {"0": 0.0}, "formation_energy_with_fermi_level_in_mid_gap_eV": 0.0, "growth_for_these_energies": {"favours_the_defect": "most", "chemical_potentials_from_elements_at_0_K_eV": {"Cd": 0.0, "Zn": -0.2}, "in_equilibrium_with": ["the phases into which the crystal would decompose, in its place", "solid CdSe from the Materials Project"]}}, "structure": {"cell": {"a": 4.125, "c": 5.939}, "sites": [["Cd", "1a", 0, 0, 0], ["Zn", "1c", 0.5, 0.5, 0.5], ["Se", "2g", 0, 0.5, 0.2739]], "relaxed_in": "r²SCAN+rVV10", "starting_structure": "a calculated one from the Materials Project"}, "ground_state": {"method": "r²SCAN+rVV10", "program": "our DFT code", "energy_above_hull_meV_per_atom": 14, "magnetic_order": "none"}, "notes_on_the_results": {"notes": ["Aligned by the mean electrostatic potential, HSE06's valence-band top lies 0.29 eV below r²SCAN+rVV10's, and its conduction-band bottom 0.26 eV above r²SCAN+rVV10's, whose gap is 1.29 eV with the supercell's settings. Unless it is said below, a deep level stays put while those edges move, so its depth changes by that edge's shift.", "The defect is neutral at every Fermi level, with no level in the gap.", "At a charge of 0, it has 4 Se at 2.62 Å, where Zn had 4 Se at 2.46 Å.", "These energies put the crystal 14 meV per atom above its competing phases of other formulas, which is within the functional's error, so it is taken as level with them, which narrows the chemical potentials' range or fixes them.", "With the Fermi level at the valence-band top, the formation energy is 1.55 eV at a charge of +2. By these runs that charge is never stable, and in a larger cell the defect may not keep it.", "The remaining notes are on the crystal's structure and ground state.", "Another structure of this formula, one built by analogy in space group I-42d, lies 10 meV per atom below the crystal."]}, "run_times": {"this_property": ["Our DFT code, r²SCAN single point, 2 runs (4 atoms): 8 s (96 k-points) and 8 s (392 k-points) on 4 vCPUs (AMD EPYC).", "Our DFT code, r²SCAN single point with band energies, 3 runs (4 atoms): from 6 s (96 k-points, bands at 3 k-points) to 13 s (245 k-points, bands at 4 k-points) on 4 vCPUs, summing to 28 s.", "Our DFT code, HSE06 single point (4 atoms, 245 k-points): 20 s on 16 vCPUs (AMD EPYC).", "Our DFT code, r²SCAN DFPT Γ-point phonons, permittivity and Born charges with their ground state (4 atoms, 216 k-points, 1,000-point k-mesh for the density and further k-points of its own for the field's response): 3.3 min on 4 vCPUs (Intel Xeon).", "pydefect, finite-size charge corrections, 14 runs: 2 to 3 s each on 4 vCPUs (AMD EPYC), summing to 33 s.", "Its runs, timed or not, include those on the perfect crystal, and any on an element, but not those behind its hull of competing phases."]}}